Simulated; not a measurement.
{"formula": "Rb2NaZn2H5C4O14", "space_group": "P2_1/c", "property": "Bader charges", "method": {"name": "r²SCAN+rVV10, with Bader's analysis of the density", "program": "our DFT code", "known_error": "In our tests on over 100 crystals, our DFT code's and VASP's mean charges of an element differed by 0.01 e in the median, and by about 0.3 e at most, in perchlorates, where our DFT code's match a calculation with all the electrons."}, "notes": ["A Bader charge is not an oxidation state: in a salt it's usually smaller, and in an alloy it also counts how the atoms share the space.", "Our own script averages the atoms' charges, and gives any maximum of the density on a bond between two like atoms of a non-metal or metalloid to those atoms.", "The remaining notes are on the crystal's structure and ground state.", "The gap in r²SCAN+rVV10 is typically 20 to 30% too narrow, by our tests."], "structure": {"cell": {"a": 5.177, "b": 11.101, "c": 11.611, "beta": 114.47}, "sites": [["Rb", "4e", 0.044, 0.1646, 0.574], ["Na", "2a", 0, 0, 0], ["Zn", "4e", 0.3309, 0.6052, 0.2957], ["H", "2d", 0.5, 0, 0.5], ["H", "4e", 0.0588, 0.6953, 0.6832], ["H", "4e", 0.3792, 0.6664, 0.7262], ["C", "4e", 0.2879, 0.0739, 0.3182], ["C", "4e", 0.4298, 0.1235, 0.9345], ["O", "4e", 0.0583, 0.0648, 0.3336], ["O", "4e", 0.2093, 0.1622, 0.9444], ["O", "4e", 0.2498, 0.7121, 0.7535], ["O", "4e", 0.2924, 0.1138, 0.2157], ["O", "4e", 0.3302, 0.6177, 0.4667], ["O", "4e", 0.4222, 0.0874, 0.8273], ["O", "4e", 0.4729, 0.5418, 0.0905]], "relaxed_in": "r²SCAN+rVV10", "starting_structure": "a measured one from the Crystallography Open Database"}, "values": {"mean_charges_e": {"Rb": 0.9, "Na": 0.89, "Zn": 1.41, "H": 0.64, "C": 2.36, "O": -1.3}, "mean_basin_volumes_Å3": {"Rb": 24.0, "Na": 8.3, "Zn": 9.8, "H": 1.4, "C": 3.1, "O": 14.9}}, "ground_state": {"method": "r²SCAN+rVV10", "program": "our DFT code", "energy_above_hull_meV_per_atom": 0, "magnetic_order": "none"}, "run_times": {"this_property": ["Our DFT code, r²SCAN+rVV10 single point with Bader charges (56 atoms, 72 k-points): 61 s on 16 vCPUs (AMD EPYC)."]}}